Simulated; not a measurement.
{"material": "amorphous Hf₀.₉Ti₀.₁O₂ on 4H-SiC", "family": "amorphous insulators on GaN and silicon carbide", "design": {"channel": "4H-SiC", "host": "Hf", "guest": "Ti", "share": 0.1, "nitrogen": 0}, "what": "one periodic stack of amorphous Hf₀.₉Ti₀.₁O₂ and 4H-SiC(0001), with two interfaces", "formula": "Hf28Ti3C120H24O74Si120", "method": "Quenched from the melt with the learned potential PET-MAD, and partly relaxed in r²SCAN with the channel's inner planes held. The barriers use this stack's line-up, HSE06 edges for the channel, and dielectric-dependent PBE0 edges for the vibrating glass. The channel is two mirrored halves, whose backs are capped with hydrogen and face each other across a gap.", "check_against_measurements": {"summary": "Barriers for holes were compared with 18 photoemission values from three groups, mostly of simple oxides on GaN. A change of insulator within one group's values was 0.63 eV off, against 1.03 eV for predicting no change, but among the metal oxides alone it was hardly better than predicting no change. Barriers for electrons failed the same check (1.6 eV off, no better than no change), and oxynitrides, the interface's own dipole and the other properties are unchecked.", "properties": {"barrier for holes": {"bar": "missed, with an error in a change of 0.63 eV, where 0.5 was allowed and predicting no change gives 1.03", "least_change_taken_as_resolved": "0.65 eV"}}, "failed": {"barrier for electrons": "an error in a change of 1.63 eV, against a bar of 0.50 and 1.60 for predicting no change"}}, "known_limit": "Against 12 measured cases on GaN and SiC, ten of this method's conduction edges were within about 0.8 eV, as often high as low. MgO's was about 3 eV too low, and that of an oxide of Al and Ti 1.5 eV too high. So a change in the barrier for electrons between insulators was no better than predicting none.", "caveats": ["By our own rule, a cell is partly crystallised if its cations' strongest Bragg peak is over half a perfect crystal's. Glassy ones have 0.15 to 0.4 of it, and some lie between.", "The hybrid's gaps of these glasses can miss those of real films by about 2 eV either way. Silica's is 9.9 eV against a measured 8.9 (Afanas'ev and Stesmans, 2000), and MgO's barriers on GaN are 2.3 eV for holes and 0.1 for electrons, against a measured 1.2 and 2.8 (Supardan and colleagues, 2019)."], "against_photoemission": "This very pair wasn't compared. In the check's HfO₂ on 4H-SiC, the insulator's conduction edge over the channel's valence edge is 0.23 eV above one group's measured value, and the barrier for holes is 0.57 eV above one group's measured value. This design may miss by another amount.", "quench_ps": 13.8, "partly_crystallised": false, "strongest_bragg_peak_of_the_cations": 0.282, "barriers_ev": {"electrons": 0.668, "holes": 2.02}, "r2scan_gap_at_one_k_point_ev": 2.053, "largest_force_left_ev_angstrom": 0.08, "structure_from_learned_potential": {"lattice_angstrom": [[9.228, 5.328, 0.0], [-9.228, 5.328, 0.0], [0.0, 0.0, 43.225]], "sites_fractional": [["Si", 0.0011, 0.5002, 0.6357], ["Si", 0.1679, 0.8381, 0.6342], ["Si", 0.0013, 0.003, 0.6339], ["Si", 0.1679, 0.338, 0.6348], ["Si", 0.3392, 0.6717, 0.6341], ["Si", 0.3383, 0.1707, 0.6347], ["Si", 0.5031, 0.5007, 0.6338], ["Si", 0.67, 0.8377, 0.6342], ["Si", 0.4997, 0.0008, 0.6343], ["Si", 0.6678, 0.3358, 0.634], ["Si", 0.8349, 0.6678, 0.6337], ["Si", 0.8378, 0.1698, 0.6351], ["C", 0.1688, 0.6695, 0.6212], ["C", 0.3348, 0.0028, 0.6196], ["C", 0.1702, 0.171, 0.6208], ["C", 0.3359, 0.5026, 0.62], ["C", 0.5028, 0.837, 0.6191], ["C", 0.502, 0.3353, 0.619], ["C", 0.668, 0.6687, 0.6199], ["C", 0.8357, 0.0033, 0.6195], ["C", 0.6683, 0.1678, 0.6209], ["C", 0.8356, 0.5011, 0.62], ["C", 0.0016, 0.8357, 0.6191], ["C", 0.0023, 0.3359, 0.6194], ["Si", 0.1667, 0.6669, 0.5765], ["Si", 0.3334, 0.0004, 0.5759], ["Si", 0.1673, 0.1677, 0.5764], ["Si", 0.3335, 0.5002, 0.576], ["Si", 0.5004, 0.834, 0.5757], ["Si", 0.5001, 0.3336, 0.5756], ["Si", 0.6668, 0.667, 0.5759], ["Si", 0.8338, 0.0007, 0.576], ["Si", 0.667, 0.1667, 0.5764], ["Si", 0.8338, 0.5, 0.5761], ["Si", 0.0003, 0.8337, 0.5757], ["Si", 0.0004, 0.3337, 0.576], ["C", 0.1667, 0.5, 0.5613], ["C", 0.3333, 0.8333, 0.5613], ["C", 0.1667, 1.0, 0.5613], ["C", 0.3333, 0.3333, 0.5613], ["C", 0.5, 0.6667, 0.5613], ["C", 0.5, 0.1667, 0.5613], ["C", 0.6667, 0.5, 0.5613], ["C", 0.8333, 0.8333, 0.5613], ["C", 0.6667, 1.0, 0.5613], ["C", 0.8333, 0.3333, 0.5613], ["C", 0.0, 0.6667, 0.5613], ["C", 0.0, 0.1667, 0.5613], ["Si", 0.1667, 0.5, 0.5175], ["Si", 0.3333, 0.8333, 0.5175], ["Si", 0.1667, 1.0, 0.5175], ["Si", 0.3333, 0.3333, 0.5175], ["Si", 0.5, 0.6667, 0.5175], ["Si", 0.5, 0.1667, 0.5175], ["Si", 0.6667, 0.5, 0.5175], ["Si", 0.8333, 0.8333, 0.5175], ["Si", 0.6667, 1.0, 0.5175], ["Si", 0.8333, 0.3333, 0.5175], ["Si", 0.0, 0.6667, 0.5175], ["Si", 0.0, 0.1667, 0.5175], ["C", 0.1667, 0.6667, 0.5029], ["C", 0.3333, 0.0, 0.5029], ["C", 0.1667, 0.1667, 0.5029], ["C", 0.3333, 0.5, 0.5029], ["C", 0.5, 0.8333, 0.5029], ["C", 0.5, 0.3333, 0.5029], ["C", 0.6667, 0.6667, 0.5029], ["C", 0.8333, 0.0, 0.5029], ["C", 0.6667, 0.1667, 0.5029], ["C", 0.8333, 0.5, 0.5029], ["C", 0.0, 0.8333, 0.5029], ["C", 0.0, 0.3333, 0.5029], ["Si", 0.1667, 0.6667, 0.4592], ["Si", 0.3333, 0.0, 0.4592], ["Si", 0.1667, 0.1667, 0.4592], ["Si", 0.3333, 0.5, 0.4592], ["Si", 0.5, 0.8333, 0.4592], ["Si", 0.5, 0.3333, 0.4592], ["Si", 0.6667, 0.6667, 0.4592], ["Si", 0.8333, 0.0, 0.4592], ["Si", 0.6667, 0.1667, 0.4592], ["Si", 0.8333, 0.5, 0.4592], ["Si", 0.0, 0.8333, 0.4592], ["Si", 0.0, 0.3333, 0.4592], ["C", 1.0, 0.5, 0.4448], ["C", 0.1667, 0.8333, 0.4448], ["C", 0.0, 0.0, 0.4448], ["C", 0.1667, 0.3333, 0.4448], ["C", 0.3333, 0.6667, 0.4448], ["C", 0.3333, 0.1667, 0.4448], ["C", 0.5, 0.5, 0.4448], ["C", 0.6667, 0.8333, 0.4448], ["C", 0.5, 1.0, 0.4448], ["C", 0.6667, 0.3333, 0.4448], ["C", 0.8333, 0.6667, 0.4448], ["C", 0.8333, 0.1667, 0.4448], ["Si", 1.0, 0.5, 0.401], ["Si", 0.1667, 0.8333, 0.401], ["Si", 0.0, 0.0, 0.401], ["Si", 0.1667, 0.3333, 0.401], ["Si", 0.3333, 0.6667, 0.401], ["Si", 0.3333, 0.1667, 0.401], ["Si", 0.5, 0.5, 0.401], ["Si", 0.6667, 0.8333, 0.401], ["Si", 0.5, 1.0, 0.401], ["Si", 0.6667, 0.3333, 0.401], ["Si", 0.8333, 0.6667, 0.401], ["Si", 0.8333, 0.1667, 0.401], ["C", 0.1667, 0.6667, 0.3864], ["C", 0.3333, 0.0, 0.3864], ["C", 0.1667, 0.1667, 0.3864], ["C", 0.3333, 0.5, 0.3864], ["C", 0.5, 0.8333, 0.3864], ["C", 0.5, 0.3333, 0.3864], ["C", 0.6667, 0.6667, 0.3864], ["C", 0.8333, 0.0, 0.3864], ["C", 0.6667, 0.1667, 0.3864], ["C", 0.8333, 0.5, 0.3864], ["C", 0.0, 0.8333, 0.3864], ["C", 0.0, 0.3333, 0.3864], ["H", 0.1667, 0.6667, 0.3616], ["H", 0.3333, 0.0, 0.3616], ["H", 0.1667, 0.1667, 0.3616], ["H", 0.3333, 0.5, 0.3616], ["H", 0.5, 0.8333, 0.3616], ["H", 0.5, 0.3333, 0.3616], ["H", 0.6667, 0.6667, 0.3616], ["H", 0.8333, 0.0, 0.3616], ["H", 0.6667, 0.1667, 0.3616], ["H", 0.8333, 0.5, 0.3616], ["H", 0.0, 0.8333, 0.3616], ["H", 0.0, 0.3333, 0.3616], ["Si", 0.0003, 0.5019, 0.0009], ["Si", 0.1671, 0.8333, 0.9992], ["Si", 0.9984, 0.0012, 0.0009], ["Si", 0.1683, 0.3376, 0.0018], ["Si", 0.3319, 0.6675, 0.0004], ["Si", 0.3337, 0.1707, 0.9997], ["Si", 0.5009, 0.5028, 0.0003], ["Si", 0.662, 0.8308, 0.9989], ["Si", 0.4995, 0.0034, 0.9996], ["Si", 0.6654, 0.3368, 0.0003], ["Si", 0.8336, 0.6707, 0.9993], ["Si", 0.833, 0.1739, 0.0006], ["C", 0.1667, 0.6678, 0.0149], ["C", 0.3325, 0.002, 0.0136], ["C", 0.1658, 0.1676, 0.0147], ["C", 0.3356, 0.5036, 0.015], ["C", 0.4989, 0.8354, 0.0137], ["C", 0.5, 0.3364, 0.0148], ["C", 0.6667, 0.6687, 0.0146], ["C", 0.8295, 0.0011, 0.0136], ["C", 0.6649, 0.1697, 0.0144], ["C", 0.8331, 0.5029, 0.0141], ["C", 0.0012, 0.8355, 0.0141], ["C", 0.0005, 0.3366, 0.0158], ["Si", 0.1667, 0.6668, 0.0583], ["Si", 0.3331, 0.0002, 0.0578], ["Si", 0.1665, 0.1664, 0.0584], ["Si", 0.3339, 0.5009, 0.0585], ["Si", 0.5, 0.8337, 0.0579], ["Si", 0.5002, 0.334, 0.0583], ["Si", 0.6668, 0.6671, 0.0582], ["Si", 0.8323, 0.9999, 0.0579], ["Si", 0.6661, 0.1671, 0.0582], ["Si", 0.8332, 0.5006, 0.0581], ["Si", 0.0004, 0.8336, 0.058], ["Si", 1.0, 0.3339, 0.0588], ["C", 0.1667, 0.5, 0.0727], ["C", 0.3333, 0.8333, 0.0727], ["C", 0.1667, 1.0, 0.0727], ["C", 0.3333, 0.3333, 0.0727], ["C", 0.5, 0.6667, 0.0727], ["C", 0.5, 0.1667, 0.0727], ["C", 0.6667, 0.5, 0.0727], ["C", 0.8333, 0.8333, 0.0727], ["C", 0.6667, 1.0, 0.0727], ["C", 0.8333, 0.3333, 0.0727], ["C", 0.0, 0.6667, 0.0727], ["C", 0.0, 0.1667, 0.0727], ["Si", 0.1667, 0.5, 0.1165], ["Si", 0.3333, 0.8333, 0.1165], ["Si", 0.1667, 1.0, 0.1165], ["Si", 0.3333, 0.3333, 0.1165], ["Si", 0.5, 0.6667, 0.1165], ["Si", 0.5, 0.1667, 0.1165], ["Si", 0.6667, 0.5, 0.1165], ["Si", 0.8333, 0.8333, 0.1165], ["Si", 0.6667, 1.0, 0.1165], ["Si", 0.8333, 0.3333, 0.1165], ["Si", 0.0, 0.6667, 0.1165], ["Si", 0.0, 0.1667, 0.1165], ["C", 0.1667, 0.6667, 0.1311], ["C", 0.3333, 0.0, 0.1311], ["C", 0.1667, 0.1667, 0.1311], ["C", 0.3333, 0.5, 0.1311], ["C", 0.5, 0.8333, 0.1311], ["C", 0.5, 0.3333, 0.1311], ["C", 0.6667, 0.6667, 0.1311], ["C", 0.8333, 0.0, 0.1311], ["C", 0.6667, 0.1667, 0.1311], ["C", 0.8333, 0.5, 0.1311], ["C", 0.0, 0.8333, 0.1311], ["C", 0.0, 0.3333, 0.1311], ["Si", 0.1667, 0.6667, 0.1748], ["Si", 0.3333, 0.0, 0.1748], ["Si", 0.1667, 0.1667, 0.1748], ["Si", 0.3333, 0.5, 0.1748], ["Si", 0.5, 0.8333, 0.1748], ["Si", 0.5, 0.3333, 0.1748], ["Si", 0.6667, 0.6667, 0.1748], ["Si", 0.8333, 0.0, 0.1748], ["Si", 0.6667, 0.1667, 0.1748], ["Si", 0.8333, 0.5, 0.1748], ["Si", 0.0, 0.8333, 0.1748], ["Si", 0.0, 0.3333, 0.1748], ["C", 1.0, 0.5, 0.1892], ["C", 0.1667, 0.8333, 0.1892], ["C", 0.0, 0.0, 0.1892], ["C", 0.1667, 0.3333, 0.1892], ["C", 0.3333, 0.6667, 0.1892], ["C", 0.3333, 0.1667, 0.1892], ["C", 0.5, 0.5, 0.1892], ["C", 0.6667, 0.8333, 0.1892], ["C", 0.5, 1.0, 0.1892], ["C", 0.6667, 0.3333, 0.1892], ["C", 0.8333, 0.6667, 0.1892], ["C", 0.8333, 0.1667, 0.1892], ["Si", 1.0, 0.5, 0.233], ["Si", 0.1667, 0.8333, 0.233], ["Si", 0.0, 0.0, 0.233], ["Si", 0.1667, 0.3333, 0.233], ["Si", 0.3333, 0.6667, 0.233], ["Si", 0.3333, 0.1667, 0.233], ["Si", 0.5, 0.5, 0.233], ["Si", 0.6667, 0.8333, 0.233], ["Si", 0.5, 1.0, 0.233], ["Si", 0.6667, 0.3333, 0.233], ["Si", 0.8333, 0.6667, 0.233], ["Si", 0.8333, 0.1667, 0.233], ["C", 0.1667, 0.6667, 0.2476], ["C", 0.3333, 0.0, 0.2476], ["C", 0.1667, 0.1667, 0.2476], ["C", 0.3333, 0.5, 0.2476], ["C", 0.5, 0.8333, 0.2476], ["C", 0.5, 0.3333, 0.2476], ["C", 0.6667, 0.6667, 0.2476], ["C", 0.8333, 0.0, 0.2476], ["C", 0.6667, 0.1667, 0.2476], ["C", 0.8333, 0.5, 0.2476], ["C", 0.0, 0.8333, 0.2476], ["C", 0.0, 0.3333, 0.2476], ["H", 0.1667, 0.6667, 0.2723], ["H", 0.3333, 0.0, 0.2723], ["H", 0.1667, 0.1667, 0.2723], ["H", 0.3333, 0.5, 0.2723], ["H", 0.5, 0.8333, 0.2723], ["H", 0.5, 0.3333, 0.2723], ["H", 0.6667, 0.6667, 0.2723], ["H", 0.8333, 0.0, 0.2723], ["H", 0.6667, 0.1667, 0.2723], ["H", 0.8333, 0.5, 0.2723], ["H", 0.0, 0.8333, 0.2723], ["H", 0.0, 0.3333, 0.2723], ["O", 0.5009, 0.5044, 0.9617], ["O", 0.4879, 0.8439, 0.9068], ["O", 0.8533, 0.1815, 0.6727], ["O", 0.9771, 0.5875, 0.9081], ["O", 0.4101, 0.4502, 0.7813], ["O", 0.7074, 0.374, 0.7794], ["O", 0.3477, 0.1894, 0.9624], ["O", 0.8556, 0.6579, 0.7799], ["O", 0.0145, 0.6884, 0.7332], ["O", 0.7758, 0.122, 0.7856], ["O", 0.6729, 0.4015, 0.9042], ["Hf", 0.847, 0.0219, 0.7543], ["O", 0.2294, 0.125, 0.7873], ["O", 0.5018, 0.0456, 0.7854], ["O", 0.3561, 0.1723, 0.6728], ["Hf", 0.0277, 0.8601, 0.7673], ["Hf", 0.0606, 0.7757, 0.8674], ["O", 0.2759, 0.5827, 0.9039], ["Hf", 0.1627, 0.6712, 0.9316], ["O", 0.3639, 0.3503, 0.7223], ["O", 0.8445, 0.1997, 0.9633], ["Hf", 0.7499, 0.7769, 0.8601], ["O", 0.3158, 0.5498, 0.8431], ["O", 0.1166, 0.304, 0.7958], ["Ti", 0.844, 0.5157, 0.7487], ["Hf", 0.608, 0.974, 0.8141], ["O", 0.6184, 0.8222, 0.7881], ["Hf", 0.744, 0.5193, 0.8153], ["O", 0.504, 0.1843, 0.7255], ["Hf", 0.3308, 0.0311, 0.8126], ["Hf", 0.1988, 0.6801, 0.7534], ["O", 0.158, 0.9738, 0.7282], ["Hf", 0.3495, 0.5145, 0.701], ["O", 0.2913, 0.6354, 0.7899], ["O", 0.6547, 0.3411, 0.6717], ["Hf", 0.8316, 0.832, 0.9322], ["O", 0.9859, 0.0021, 0.9623], ["Hf", 0.1121, 0.4846, 0.8156], ["Hf", 0.837, 0.3921, 0.9282], ["O", 0.4841, 0.6809, 0.7261], ["Hf", 0.4733, 0.6259, 0.8052], ["O", 0.9993, 0.4875, 0.6733], ["O", 0.2381, 0.8197, 0.896], ["Hf", 0.8627, 0.1496, 0.8777], ["O", 0.4977, 0.4871, 0.6724], ["O", 0.0171, 0.5253, 0.7809], ["Hf", 0.3318, 0.0106, 0.703], ["Hf", 0.9888, 0.3334, 0.702], ["O", 0.1189, 0.1981, 0.9015], ["O", 0.9651, 0.3201, 0.9099], ["Hf", 0.9783, 0.8369, 0.6971], ["O", 0.2623, 0.2577, 0.8467], ["O", 0.134, 0.6458, 0.847], ["O", 0.4465, 0.1413, 0.9051], ["O", 0.4827, 0.9867, 0.6727], ["O", 0.3293, 0.6625, 0.9619], ["O", 0.5036, 0.009, 0.9614], ["Hf", 0.0798, 0.1305, 0.825], ["O", 0.1685, 0.3547, 0.6732], ["O", 0.6976, 0.1198, 0.8501], ["O", 0.3488, 0.849, 0.7257], ["O", 0.785, 0.4117, 0.8462], ["O", 0.9992, 0.9968, 0.6715], ["Ti", 0.5433, 0.3605, 0.7009], ["O", 0.8804, 0.9977, 0.8498], ["Hf", 0.3528, 0.7436, 0.8661], ["O", 0.8416, 0.6745, 0.6713], ["O", 0.9529, 0.9798, 0.7894], ["O", 0.9296, 0.825, 0.8936], ["O", 0.1695, 0.817, 0.9617], ["Hf", 0.6174, 0.2496, 0.8672], ["O", 0.0208, 0.1937, 0.7365], ["O", 0.8459, 0.3461, 0.7324], ["O", 0.1668, 0.8561, 0.6728], ["Hf", 0.6586, 0.186, 0.7557], ["Hf", 0.469, 0.6409, 0.9293], ["O", 0.6959, 0.1673, 0.9066], ["O", 0.1788, 0.4992, 0.7275], ["O", 0.414, 0.4393, 0.9069], ["O", 0.1683, 0.3382, 0.9644], ["O", 0.8377, 0.0152, 0.9136], ["Ti", 0.5126, 0.0198, 0.9202], ["O", 0.878, 0.7027, 0.8411], ["O", 0.8351, 0.6865, 0.9618], ["O", 0.4051, 0.914, 0.8377], ["Hf", 0.5348, 0.8569, 0.7025], ["O", 0.6545, 0.7107, 0.9031], ["O", 0.6908, 0.4907, 0.7251], ["Hf", 0.2399, 0.2866, 0.7615], ["O", 0.6649, 0.3444, 0.9618], ["O", 0.3607, 0.6776, 0.6721], ["Hf", 0.4892, 0.3275, 0.9315], ["O", 0.0345, 0.2991, 0.8502], ["O", 0.612, 0.5872, 0.8324], ["Hf", 0.0107, 0.1891, 0.9387], ["O", 0.6669, 0.8465, 0.6717], ["O", 0.1958, 0.8431, 0.7827], ["O", 0.5662, 0.7998, 0.8473], ["O", 0.6484, 0.8069, 0.9606], ["O", 0.4817, 0.2103, 0.834], ["O", 0.1483, 0.9577, 0.8407], ["Hf", 0.2394, 0.375, 0.8772], ["O", 0.679, 0.0228, 0.7301], ["O", 0.0008, 0.5065, 0.9626], ["O", 0.8762, 0.8629, 0.7341]]}, "structure_after_r2scan": {"lattice_angstrom": [[9.228, 5.328, 0.0], [-9.228, 5.328, 0.0], [0.0, 0.0, 43.225]], "sites_fractional": [["Si", 0.9985, 0.4967, 0.6355], ["Si", 0.1649, 0.8345, 0.6339], ["Si", 0.9985, 0.9994, 0.6336], ["Si", 0.165, 0.3343, 0.6344], ["Si", 0.3368, 0.6677, 0.6339], ["Si", 0.3358, 0.1667, 0.6344], ["Si", 0.5001, 0.4969, 0.6335], ["Si", 0.6674, 0.8345, 0.6339], ["Si", 0.4969, 0.9968, 0.6341], ["Si", 0.6651, 0.3327, 0.6337], ["Si", 0.8325, 0.6645, 0.6334], ["Si", 0.835, 0.1664, 0.6346], ["C", 0.1667, 0.6665, 0.6213], ["C", 0.3324, 0.9994, 0.6195], ["C", 0.1679, 0.1676, 0.6209], ["C", 0.3335, 0.4992, 0.6198], ["C", 0.5005, 0.8337, 0.619], ["C", 0.4994, 0.3321, 0.6188], ["C", 0.6656, 0.6656, 0.6199], ["C", 0.8334, 0.0002, 0.6193], ["C", 0.6657, 0.1648, 0.6208], ["C", 0.8334, 0.4983, 0.6198], ["C", 0.9991, 0.8326, 0.6189], ["C", 0.9998, 0.3329, 0.6192], ["Si", 0.1664, 0.6665, 0.5765], ["Si", 0.3331, 0.9998, 0.5758], ["Si", 0.167, 0.167, 0.5763], ["Si", 0.3332, 0.4997, 0.5759], ["Si", 0.5001, 0.8335, 0.5757], ["Si", 0.4997, 0.333, 0.5755], ["Si", 0.6663, 0.6664, 0.576], ["Si", 0.8333, 0.0001, 0.5759], ["Si", 0.6665, 0.1661, 0.5763], ["Si", 0.8335, 0.4994, 0.576], ["Si", 0.9999, 0.8331, 0.5756], ["Si", 0.9999, 0.3332, 0.5759], ["C", 0.1667, 0.5, 0.5613], ["C", 0.3333, 0.8333, 0.5613], ["C", 0.1667, 1.0, 0.5613], ["C", 0.3333, 0.3333, 0.5613], ["C", 0.5, 0.6667, 0.5613], ["C", 0.5, 0.1667, 0.5613], ["C", 0.6667, 0.5, 0.5613], ["C", 0.8333, 0.8333, 0.5613], ["C", 0.6667, 1.0, 0.5613], ["C", 0.8333, 0.3333, 0.5613], ["C", 0.0, 0.6667, 0.5613], ["C", 0.0, 0.1667, 0.5613], ["Si", 0.1667, 0.5, 0.5175], ["Si", 0.3333, 0.8333, 0.5175], ["Si", 0.1667, 1.0, 0.5175], ["Si", 0.3333, 0.3333, 0.5175], ["Si", 0.5, 0.6667, 0.5175], ["Si", 0.5, 0.1667, 0.5175], ["Si", 0.6667, 0.5, 0.5175], ["Si", 0.8333, 0.8333, 0.5175], ["Si", 0.6667, 1.0, 0.5175], ["Si", 0.8333, 0.3333, 0.5175], ["Si", 0.0, 0.6667, 0.5175], ["Si", 0.0, 0.1667, 0.5175], ["C", 0.1667, 0.6667, 0.5029], ["C", 0.3333, 0.0, 0.5029], ["C", 0.1667, 0.1667, 0.5029], ["C", 0.3333, 0.5, 0.5029], ["C", 0.5, 0.8333, 0.5029], ["C", 0.5, 0.3333, 0.5029], ["C", 0.6667, 0.6667, 0.5029], ["C", 0.8333, 0.0, 0.5029], ["C", 0.6667, 0.1667, 0.5029], ["C", 0.8333, 0.5, 0.5029], ["C", 0.0, 0.8333, 0.5029], ["C", 0.0, 0.3333, 0.5029], ["Si", 0.1667, 0.6667, 0.4592], ["Si", 0.3333, 0.0, 0.4592], ["Si", 0.1667, 0.1667, 0.4592], ["Si", 0.3333, 0.5, 0.4592], ["Si", 0.5, 0.8333, 0.4592], ["Si", 0.5, 0.3333, 0.4592], ["Si", 0.6667, 0.6667, 0.4592], ["Si", 0.8333, 0.0, 0.4592], ["Si", 0.6667, 0.1667, 0.4592], ["Si", 0.8333, 0.5, 0.4592], ["Si", 0.0, 0.8333, 0.4592], ["Si", 0.0, 0.3333, 0.4592], ["C", 1.0, 0.5, 0.4448], ["C", 0.1667, 0.8333, 0.4448], ["C", 0.0, 0.0, 0.4448], ["C", 0.1667, 0.3333, 0.4448], ["C", 0.3333, 0.6667, 0.4448], ["C", 0.3333, 0.1667, 0.4448], ["C", 0.5, 0.5, 0.4448], ["C", 0.6667, 0.8333, 0.4448], ["C", 0.5, 1.0, 0.4448], ["C", 0.6667, 0.3333, 0.4448], ["C", 0.8333, 0.6667, 0.4448], ["C", 0.8333, 0.1667, 0.4448], ["Si", 1.0, 0.5, 0.401], ["Si", 0.1667, 0.8333, 0.401], ["Si", 0.0, 0.0, 0.401], ["Si", 0.1667, 0.3333, 0.401], ["Si", 0.3333, 0.6667, 0.401], ["Si", 0.3333, 0.1667, 0.401], ["Si", 0.5, 0.5, 0.401], ["Si", 0.6667, 0.8333, 0.401], ["Si", 0.5, 1.0, 0.401], ["Si", 0.6667, 0.3333, 0.401], ["Si", 0.8333, 0.6667, 0.401], ["Si", 0.8333, 0.1667, 0.401], ["C", 0.1667, 0.6667, 0.3864], ["C", 0.3333, 0.0, 0.3864], ["C", 0.1667, 0.1667, 0.3864], ["C", 0.3333, 0.5, 0.3864], ["C", 0.5, 0.8333, 0.3864], ["C", 0.5, 0.3333, 0.3864], ["C", 0.6667, 0.6667, 0.3864], ["C", 0.8333, 0.0, 0.3864], ["C", 0.6667, 0.1667, 0.3864], ["C", 0.8333, 0.5, 0.3864], ["C", 0.0, 0.8333, 0.3864], ["C", 0.0, 0.3333, 0.3864], ["H", 0.1667, 0.6667, 0.3616], ["H", 0.3333, 0.0, 0.3616], ["H", 0.1667, 0.1667, 0.3616], ["H", 0.3333, 0.5, 0.3616], ["H", 0.5, 0.8333, 0.3616], ["H", 0.5, 0.3333, 0.3616], ["H", 0.6667, 0.6667, 0.3616], ["H", 0.8333, 0.0, 0.3616], ["H", 0.6667, 0.1667, 0.3616], ["H", 0.8333, 0.5, 0.3616], ["H", 0.0, 0.8333, 0.3616], ["H", 0.0, 0.3333, 0.3616], ["Si", 0.0004, 0.4999, 0.0007], ["Si", 0.1677, 0.8316, 0.9988], ["Si", 0.9984, 0.9987, 0.0005], ["Si", 0.1685, 0.3351, 0.0012], ["Si", 0.332, 0.6656, 0.0003], ["Si", 0.3338, 0.1677, 0.9995], ["Si", 0.5009, 0.5, 0.0003], ["Si", 0.6617, 0.8279, 0.9988], ["Si", 0.5004, 0.0013, 0.0001], ["Si", 0.6657, 0.3346, 0.0003], ["Si", 0.8337, 0.6683, 0.9992], ["Si", 0.8332, 0.1717, 0.0003], ["C", 0.1667, 0.666, 0.0146], ["C", 0.3328, 0.9999, 0.0136], ["C", 0.166, 0.1656, 0.0144], ["C", 0.3354, 0.5014, 0.0147], ["C", 0.4991, 0.8332, 0.0138], ["C", 0.5, 0.334, 0.0146], ["C", 0.6668, 0.6662, 0.0145], ["C", 0.8296, 0.9991, 0.0132], ["C", 0.6658, 0.1681, 0.0145], ["C", 0.8334, 0.5009, 0.0139], ["C", 0.0016, 0.8336, 0.0138], ["C", 0.0012, 0.3348, 0.0154], ["Si", 0.1667, 0.6664, 0.0582], ["Si", 0.3329, 0.9998, 0.0578], ["Si", 0.1665, 0.166, 0.0581], ["Si", 0.3338, 0.5004, 0.0583], ["Si", 0.4999, 0.8332, 0.0579], ["Si", 0.5001, 0.3335, 0.0582], ["Si", 0.6667, 0.6665, 0.0581], ["Si", 0.8321, 0.9995, 0.0577], ["Si", 0.6664, 0.1669, 0.0582], ["Si", 0.8331, 0.5002, 0.058], ["Si", 0.0005, 0.8334, 0.0579], ["Si", 0.0002, 0.3337, 0.0586], ["C", 0.1667, 0.5, 0.0727], ["C", 0.3333, 0.8333, 0.0727], ["C", 0.1667, 1.0, 0.0727], ["C", 0.3333, 0.3333, 0.0727], ["C", 0.5, 0.6667, 0.0727], ["C", 0.5, 0.1667, 0.0727], ["C", 0.6667, 0.5, 0.0727], ["C", 0.8333, 0.8333, 0.0727], ["C", 0.6667, 1.0, 0.0727], ["C", 0.8333, 0.3333, 0.0727], ["C", 0.0, 0.6667, 0.0727], ["C", 0.0, 0.1667, 0.0727], ["Si", 0.1667, 0.5, 0.1165], ["Si", 0.3333, 0.8333, 0.1165], ["Si", 0.1667, 1.0, 0.1165], ["Si", 0.3333, 0.3333, 0.1165], ["Si", 0.5, 0.6667, 0.1165], ["Si", 0.5, 0.1667, 0.1165], ["Si", 0.6667, 0.5, 0.1165], ["Si", 0.8333, 0.8333, 0.1165], ["Si", 0.6667, 1.0, 0.1165], ["Si", 0.8333, 0.3333, 0.1165], ["Si", 0.0, 0.6667, 0.1165], ["Si", 0.0, 0.1667, 0.1165], ["C", 0.1667, 0.6667, 0.1311], ["C", 0.3333, 0.0, 0.1311], ["C", 0.1667, 0.1667, 0.1311], ["C", 0.3333, 0.5, 0.1311], ["C", 0.5, 0.8333, 0.1311], ["C", 0.5, 0.3333, 0.1311], ["C", 0.6667, 0.6667, 0.1311], ["C", 0.8333, 0.0, 0.1311], ["C", 0.6667, 0.1667, 0.1311], ["C", 0.8333, 0.5, 0.1311], ["C", 0.0, 0.8333, 0.1311], ["C", 0.0, 0.3333, 0.1311], ["Si", 0.1667, 0.6667, 0.1748], ["Si", 0.3333, 0.0, 0.1748], ["Si", 0.1667, 0.1667, 0.1748], ["Si", 0.3333, 0.5, 0.1748], ["Si", 0.5, 0.8333, 0.1748], ["Si", 0.5, 0.3333, 0.1748], ["Si", 0.6667, 0.6667, 0.1748], ["Si", 0.8333, 0.0, 0.1748], ["Si", 0.6667, 0.1667, 0.1748], ["Si", 0.8333, 0.5, 0.1748], ["Si", 0.0, 0.8333, 0.1748], ["Si", 0.0, 0.3333, 0.1748], ["C", 1.0, 0.5, 0.1892], ["C", 0.1667, 0.8333, 0.1892], ["C", 0.0, 0.0, 0.1892], ["C", 0.1667, 0.3333, 0.1892], ["C", 0.3333, 0.6667, 0.1892], ["C", 0.3333, 0.1667, 0.1892], ["C", 0.5, 0.5, 0.1892], ["C", 0.6667, 0.8333, 0.1892], ["C", 0.5, 1.0, 0.1892], ["C", 0.6667, 0.3333, 0.1892], ["C", 0.8333, 0.6667, 0.1892], ["C", 0.8333, 0.1667, 0.1892], ["Si", 1.0, 0.5, 0.233], ["Si", 0.1667, 0.8333, 0.233], ["Si", 0.0, 0.0, 0.233], ["Si", 0.1667, 0.3333, 0.233], ["Si", 0.3333, 0.6667, 0.233], ["Si", 0.3333, 0.1667, 0.233], ["Si", 0.5, 0.5, 0.233], ["Si", 0.6667, 0.8333, 0.233], ["Si", 0.5, 1.0, 0.233], ["Si", 0.6667, 0.3333, 0.233], ["Si", 0.8333, 0.6667, 0.233], ["Si", 0.8333, 0.1667, 0.233], ["C", 0.1667, 0.6667, 0.2476], ["C", 0.3333, 0.0, 0.2476], ["C", 0.1667, 0.1667, 0.2476], ["C", 0.3333, 0.5, 0.2476], ["C", 0.5, 0.8333, 0.2476], ["C", 0.5, 0.3333, 0.2476], ["C", 0.6667, 0.6667, 0.2476], ["C", 0.8333, 0.0, 0.2476], ["C", 0.6667, 0.1667, 0.2476], ["C", 0.8333, 0.5, 0.2476], ["C", 0.0, 0.8333, 0.2476], ["C", 0.0, 0.3333, 0.2476], ["H", 0.1667, 0.6667, 0.2723], ["H", 0.3333, 0.0, 0.2723], ["H", 0.1667, 0.1667, 0.2723], ["H", 0.3333, 0.5, 0.2723], ["H", 0.5, 0.8333, 0.2723], ["H", 0.5, 0.3333, 0.2723], ["H", 0.6667, 0.6667, 0.2723], ["H", 0.8333, 0.0, 0.2723], ["H", 0.6667, 0.1667, 0.2723], ["H", 0.8333, 0.5, 0.2723], ["H", 0.0, 0.8333, 0.2723], ["H", 0.0, 0.3333, 0.2723], ["O", 0.4995, 0.4981, 0.9616], ["O", 0.4842, 0.8398, 0.9064], ["O", 0.8493, 0.1756, 0.6723], ["O", 0.9767, 0.5813, 0.9075], ["O", 0.4037, 0.4386, 0.7805], ["O", 0.6989, 0.3637, 0.7785], ["O", 0.3462, 0.1826, 0.9621], ["O", 0.8487, 0.6477, 0.7794], ["O", 0.0072, 0.6781, 0.7327], ["O", 0.7683, 0.112, 0.7854], ["O", 0.6721, 0.3942, 0.9037], ["Hf", 0.8415, 0.0135, 0.754], ["O", 0.2256, 0.1144, 0.7872], ["O", 0.4952, 0.0365, 0.785], ["O", 0.3533, 0.1656, 0.6726], ["Hf", 0.0206, 0.85, 0.7673], ["Hf", 0.0515, 0.7604, 0.8676], ["O", 0.2754, 0.5754, 0.9037], ["Hf", 0.1631, 0.6681, 0.9317], ["O", 0.3557, 0.339, 0.7218], ["O", 0.8441, 0.196, 0.9628], ["Hf", 0.7418, 0.7633, 0.86], ["O", 0.3092, 0.5381, 0.8425], ["O", 0.1112, 0.2929, 0.7952], ["Ti", 0.8349, 0.5055, 0.7477], ["Hf", 0.6015, 0.9636, 0.8138], ["O", 0.6092, 0.8115, 0.7876], ["Hf", 0.7375, 0.5086, 0.8144], ["O", 0.4986, 0.1748, 0.725], ["Hf", 0.3237, 0.0186, 0.8127], ["Hf", 0.1909, 0.6698, 0.7531], ["O", 0.1519, 0.9651, 0.7282], ["Hf", 0.3439, 0.506, 0.701], ["O", 0.2829, 0.6212, 0.7891], ["O", 0.6501, 0.3353, 0.6714], ["Hf", 0.8279, 0.8254, 0.9324], ["O", 0.9848, 0.9973, 0.9619], ["Hf", 0.1036, 0.4721, 0.8151], ["Hf", 0.8367, 0.3869, 0.9282], ["O", 0.4818, 0.6722, 0.7255], ["Hf", 0.4647, 0.6134, 0.8045], ["O", 0.9954, 0.482, 0.6731], ["O", 0.2322, 0.8088, 0.8949], ["Hf", 0.8612, 0.1393, 0.8777], ["O", 0.491, 0.4787, 0.672], ["O", 0.0093, 0.513, 0.7804], ["Hf", 0.3252, 0.0007, 0.7028], ["Hf", 0.9833, 0.3268, 0.7013], ["O", 0.1061, 0.1872, 0.8998], ["O", 0.9638, 0.3151, 0.9094], ["Hf", 0.9725, 0.8311, 0.6968], ["O", 0.2594, 0.2484, 0.8464], ["O", 0.1275, 0.634, 0.8463], ["O", 0.4472, 0.1326, 0.9055], ["O", 0.477, 0.9786, 0.6725], ["O", 0.3288, 0.6597, 0.9617], ["O", 0.5074, 0.0062, 0.962], ["Hf", 0.0752, 0.1201, 0.8252], ["O", 0.1641, 0.3494, 0.6728], ["O", 0.6923, 0.1068, 0.8503], ["O", 0.341, 0.8374, 0.725], ["O", 0.7814, 0.3996, 0.8446], ["O", 0.9943, 0.9904, 0.6713], ["Ti", 0.5345, 0.3488, 0.7003], ["O", 0.8726, 0.9843, 0.8494], ["Hf", 0.347, 0.7327, 0.8657], ["O", 0.8387, 0.6694, 0.6709], ["O", 0.9491, 0.9731, 0.789], ["O", 0.9204, 0.812, 0.8933], ["O", 0.1707, 0.8154, 0.9612], ["Hf", 0.6174, 0.2409, 0.8668], ["O", 0.0145, 0.1843, 0.7361], ["O", 0.8375, 0.3372, 0.7314], ["O", 0.1612, 0.8512, 0.6724], ["Hf", 0.6519, 0.1756, 0.7554], ["Hf", 0.4653, 0.6307, 0.9297], ["O", 0.698, 0.1628, 0.9062], ["O", 0.1729, 0.4912, 0.7269], ["O", 0.4094, 0.4271, 0.9067], ["O", 0.1678, 0.3334, 0.9637], ["O", 0.8343, 0.007, 0.9138], ["Ti", 0.5174, 0.0158, 0.9209], ["O", 0.8705, 0.6897, 0.8408], ["O", 0.8349, 0.6814, 0.9616], ["O", 0.3965, 0.8974, 0.8362], ["Hf", 0.5288, 0.8476, 0.7022], ["O", 0.6479, 0.7018, 0.9033], ["O", 0.6819, 0.4815, 0.7245], ["Hf", 0.2325, 0.2735, 0.761], ["O", 0.6646, 0.3403, 0.9616], ["O", 0.358, 0.6701, 0.6718], ["Hf", 0.4896, 0.3197, 0.9316], ["O", 0.0297, 0.287, 0.8495], ["O", 0.6052, 0.576, 0.8315], ["Hf", 0.0086, 0.1835, 0.9387], ["O", 0.6631, 0.8419, 0.6714], ["O", 0.1891, 0.8319, 0.7821], ["O", 0.5593, 0.7875, 0.8471], ["O", 0.6465, 0.8016, 0.9604], ["O", 0.4769, 0.1957, 0.8345], ["O", 0.1396, 0.9443, 0.8402], ["Hf", 0.2369, 0.366, 0.8768], ["O", 0.6741, 0.0144, 0.7297], ["O", 0.0009, 0.5032, 0.9622], ["O", 0.8702, 0.8548, 0.7341]]}, "definitions": "The barrier for holes is the channel's valence edge less the insulator's, and that for electrons is the insulator's conduction edge less the channel's. By our own rule, the glass's valence edge passes over one filled level for every 20 anions, which in oxides usually puts it 0.2 to 0.7 eV under the highest, and with nitrogen can put it further. Its conduction edge passes over up to as many empty levels that are spread over fewer than ten atoms.", "run_times": ["r²SCAN and HSE06 on the channel's crystal (8 atoms): 8 s on 16 vCPUs (Intel Xeon).", "melt, quench and vibrations of the glass with PET-MAD, 6 runs (99 atoms): 1,401 to 1,451 s each on 4 vCPUs (AMD EPYC).", "r²SCAN relaxation of the glass in the DFT code, 6 runs (99 atoms): 182 to 562 s each on 16 vCPUs (AMD EPYC).", "levels of the glass in the DFT code, once with HSE06 and twice with dielectric-dependent PBE0, 6 runs (99 atoms): 435 to 839 s each on 16 vCPUs (AMD EPYC, Intel Xeon).", "melt and quench of the insulator on the channel with PET-MAD, 10 runs (273 atoms): 812 to 2,491 s each on 16 vCPUs (AMD EPYC, Intel Xeon).", "r²SCAN relaxation of the stack in the DFT code, 10 runs (369 atoms): 227 to 455 s each on 16 vCPUs (AMD EPYC, Intel Xeon)."]}